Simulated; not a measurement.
{"formula": "PdGeSe4", "space_group": "P2/m", "property": "surface energy and work function", "of": {"face": "(0 0 1)", "termination": "2 Se, with PdGe at 1.41 Å beneath it as cut"}, "method": {"name": "r²SCAN+rVV10 on a slab", "program": "dft", "known_error": "In our r²SCAN tests, work functions were 0.2 eV too low on average and up to 0.7 (37 faces of 16 crystals), and five elements' mean surface energies within 21% of measurement; compounds' are untested."}, "notes": ["The surface stress is rough: in our test on one face of a metal, it went from 0.8 to 1.9 N/m with the mesh and the thickness.", "Layers, chains or molecules can stay where the learned potential left them, with forces under the limit, so the outer atoms' moves are unsure.", "The cut breaks no bond between nearest neighbours.", "The slab is bare and stoichiometric. A learned potential (PET-OMat) chose its cut and starting positions, from which r²SCAN+rVV10 relaxed it. A reconstruction may have been missed, and no other thickness was tried."], "caution": "Some of these results are doubtful; see the notes after them.", "structure": {"cell": {"a": 6.262, "b": 3.628, "c": 6.294, "beta": 108.81}, "sites": [["Pd", "1a", 0, 0, 0], ["Ge", "1e", 0.5, 0.5, 0], ["Se", "2m", 0.2494, 0, 0.7573], ["Se", "2n", 0.2402, 0.5, 0.232]], "relaxed_in": "r²SCAN+rVV10", "starting_structure": "a calculated one from the Alexandria database", "slab": {"atoms": 18, "thickness_A": 17.9, "surface_cell": {"a": 3.63, "b": 6.26, "gamma": 90.0}}}, "values": {"surface_energy_J_per_m2": 0.17, "cleavage_energy_meV_per_A2": 20.7, "work_function_eV": null, "tensile_surface_stress_averaged_over_directions_N_per_m": 0.2, "outer_atoms_move_out_from_slab_middle_A": {"Se": 0.04}}, "ground_state": {"method": "r²SCAN+rVV10", "program": "dft", "energy_above_hull_meV_per_atom": 40, "magnetic_order": "none"}, "notes_on_the_results": {"notes": ["The crystal has next to no gap, but the slab has one of 0.27 eV, and its Fermi level is taken at the middle of that. So its levels are unreliable, and aren't given as values.", "The remaining notes are on the crystal's structure and ground state.", "The ground state's bands, in r²SCAN+rVV10, touch or overlap only slightly, and that functional can close a real gap."]}, "run_times": {"this_property": ["The learned potential PET-OMat, first guess at the structure, which DFT may not use (6 atoms): 10 s on 4 vCPUs (AMD EPYC).", "The learned potential PET-OMat, screening and relaxations of candidate slabs (at most 112 atoms, 13 faces): 4.0 min on 16 vCPUs (AMD EPYC).", "r²SCAN+rVV10 relaxation in a fixed cell (18 atoms, 60 k-points, cell with vacuum, 6 steps): 21 s on 16 vCPUs (AMD EPYC).", "r²SCAN+rVV10 single point, 2 runs: 19 s (18 atoms, 135 k-points, cell with vacuum) and 22 s (6 atoms, 1,485 k-points) on 16 vCPUs.", "r²SCAN+rVV10 single point with band energies (18 atoms, 135 k-points, bands at 26 k-points, cell with vacuum): 23 s on 16 vCPUs (AMD EPYC).", "Together these used 87 vCPU-minutes."]}}